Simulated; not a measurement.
{"formula": "CuInSe2", "space_group": "I-42d", "property": "the electronic and static permittivities, Born charges and optical vibrations at Γ", "method": {"name": "the dielectric response, starting from the crystal as relaxed in HSE06", "program": "our DFT code", "as_run": ["Our DFT code calculated the response to a field and the vibrations at Γ by perturbation theory in HSE06, for the relaxed crystal. The force constants come from a coarser k-mesh than usual, on which soft polar vibrations come out too soft."], "in_general": "Perturbation theory gives the electronic permittivity and, except in most magnets, the Born charges. Where it can't take the ground state's functional, another stands in. Harmonic vibrations give the ions' part. Against measurements, r²SCAN's electronic permittivity was typically 5% off (HSE06's 2%), at worst 31% high or 66% low, and the top frequency 3%. Across 120 crystals, r²SCAN's static permittivity was typically 4% off below 20, and 21% above. Our DFT code gives the electrons' response and force constants. A repeat uses VASP. Our own scripts take slopes where runs give only forces or Berry phases, impose symmetry and sum rules, find the modes, and apply Gonze and Lee's formulas."}, "caution": "Some of these results are doubtful; see the notes after them.", "structure": {"cell": {"a": 5.827, "c": 11.725}, "sites": [["Cu", "4a", 0, 0, 0], ["In", "4b", 0, 0, 0.5], ["Se", "8d", 0.227, 0.25, 0.125]], "relaxed_in": "HSE06", "starting_structure": "a measured one from the Crystallography Open Database"}, "values": {"electronic_permittivity": null, "static_permittivity": null, "refractive_index": null, "birefringence": null, "lowest_optical_vibration_at_Γ_in_cm⁻¹": null, "highest_vibration_at_Γ_without_the_longitudinal_shift_in_cm⁻¹": null, "highest_vibration_at_Γ_with_the_longitudinal_shift_in_cm⁻¹": null}, "notes_on_the_results": {"notes": ["Our DFT code calculated the response to a field and the vibrations at Γ by perturbation theory in HSE06, for the relaxed crystal. The force constants come from a coarser k-mesh than usual, on which soft polar vibrations come out too soft.", "This tool's values are printed only as calculated, and are too unsure to count as results. The response to a field didn't converge with the k-points of our usual mesh, and no finer one was run.", "Electronic permittivity ε∞, with the ions held: 7.51 in the plane of a and b and 7.41 along c, with a mean of 7.48. Well below the gap and above the vibrations, the mean gives a refractive index of 2.734, and the birefringence is 0.019, with the lower index for a field along c.", "Born charges in e, as means over directions: Cu +1.10, In +2.84, Se −1.97 (principal values −2.61, −1.75 and −1.54).", "Static permittivity, with the ions free and the cell held: 10.1 in the plane of a and b and 10.8 along c, with a mean of 10.3. Of the 2.84 that the ions add to the mean, 0.91 comes from the vibration at 202 cm⁻¹ (kinetic energy 55% Se and 43% In), 0.68 from that at 170 cm⁻¹ (54% Se and 38% Cu) and 0.60 from that at 170 cm⁻¹ (62% Se and 34% Cu). The lowest vibration that adds 0.1 or more is at 66 cm⁻¹ (41% Cu, 33% In and 26% Se), and adds 0.12. The polar vibrations' mean frequency, weighted by what each adds and taken over inverse squares, is 161 cm⁻¹.", "Optical vibrations at Γ, without the longitudinal shift, in cm⁻¹: 57* (×2), 66*, 75* (×2), 78, 130* (×2), 149, 163, 170* (×2), 170*, 172, 190, 202* (×2), 209* (×2), 210*, 212. Those marked * are infrared-active. The lowest one's kinetic energy is 49% Cu, 32% Se and 19% In, and the highest one's 67% Se and 32% In. With the field that a long polar wave brings, the highest frequency in any direction is 230 cm⁻¹."], "on_the_method": {"caveats": ["This tool's values are printed only as calculated, and are too unsure to count as results."]}}, "run_times": {"this_calculation": ["Our DFT code, HSE06 DFPT Γ-point phonons with their ground state (8 atoms, 32 k-points): 7.0 min on 16 vCPUs (Intel Xeon).", "Our DFT code, HSE06 single point (8 atoms, 36 k-points): 38 s on 16 vCPUs (Intel Xeon).", "Our DFT code, HSE06 DFPT permittivity and Born charges with their ground state (8 atoms, 36 k-points): 10 min on 16 vCPUs (Intel Xeon).", "Together these used 4.8 vCPU-hours."]}}